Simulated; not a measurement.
{"formula": "SiC", "space_group": "R3m", "property": "point defect", "of": {"defect": "N on C's site", "site": ["C", "3a", 0, 0, 0.131]}, "method": {"name": "HSE06 supercell at one k-point, with the atoms held where r²SCAN left them after a search in PBEsol, and corrected for its size", "program": "VASP 6.6.1, with our DFT code for the band gap and the permittivities, and pydefect 0.10.1 for the correction", "known_error": "Twenty donors' levels were 0.13 eV from measured ones on average, but the eight deeper than 0.1 eV were 0.3 off and the worst 1.2."}, "notes": ["Only the nearest neighbours are listed, so longer bonds may be left out.", "The remaining notes are on the crystal's structure and ground state.", "The gap in r²SCAN is typically 20 to 30% too narrow, by our tests."], "caution": "Some of these results are doubtful; see the notes after them.", "values": {"host_band_gap_eV": 2.74, "stable_charges": [1, 0], "transition_levels": [{"charges": "+1/0", "above_valence_band_eV": 2.67, "below_conduction_band_eV": 0.07, "kind": "shallow donor"}]}, "measured": ["Measured on SiC (21R, R3m): defect level below the conduction band 0.04 eV (single crystal, for N, donor, thermal ionization energy at nitrogen concentration about 3e18 cm-3)."], "structure": {"cell": {"a": 3.079, "c": 52.864}, "sites": [["Si", "3a", 0, 0, 0], ["Si", "3a", 0, 0, 0.0953], ["Si", "3a", 0, 0, 0.2381], ["Si", "3a", 0, 0, 0.381], ["Si", "3a", 0, 0, 0.5238], ["Si", "3a", 0, 0, 0.6191], ["Si", "3a", 0, 0, 0.8095], ["C", "3a", 0, 0, 0.0357], ["C", "3a", 0, 0, 0.131], ["C", "3a", 0, 0, 0.2739], ["C", "3a", 0, 0, 0.4168], ["C", "3a", 0, 0, 0.5595], ["C", "3a", 0, 0, 0.6548], ["C", "3a", 0, 0, 0.8453]], "relaxed_in": "r²SCAN", "starting_structure": "a calculated one from the Materials Project"}, "ground_state": {"method": "r²SCAN", "program": "our DFT code", "energy_above_hull_meV_per_atom": 0, "magnetic_order": "none"}, "notes_on_the_results": {"notes": ["Charges from +1 to −1 were calculated, in a supercell of 126 atoms whose images lie 9.2 Å apart. There, at one mean-value k-point, away from Γ, VASP relaxed twelve defect structures with PBEsol, and then, with r²SCAN, the best at each charge that the defect held. A relaxation stops, often at its first step in the second functional, once it is predicted to gain under 4 meV more in the first or 8 meV in the second, and that gain is counted. One that runs out of steps may have up to 50 meV left. The size correction (after Kumagai and Oba) uses a static permittivity of 9.8 to 10.2 by axis. Of three sites it is on the one that is lowest at a charge of +1, by 0.01 and 0.07 eV in PBEsol. Its other charges were started only there, and on another site its levels may differ. Of the seven sites that C has, only three were calculated.", "VASP then ran HSE06 on three of the defect's structures and on the perfect cell, with the atoms held. Those are the states that were stable in r²SCAN or might become so, and the hybrid hasn't tested any other charge. The valence-band top is the perfect cell's highest level, moved by r²SCAN's step from its k-point to the true top, and the gap of 2.7 eV is HSE06's by our DFT code.", "As the Fermi level rises through the gap, the defect's charge goes from +1 to 0. (+1/0) is shallow: no deeper state of its electron was found, and a hydrogen-like model with a calculated band mass of 0.5 free-electron masses binds it by roughly 0.069 eV. No negative state was found to be stable in the gap (though the crossing (+1/−1) lies only 0.17 eV inside the conduction band).", "Counting from the valence-band top, the study from r²SCAN's energies, in the same gap, has (+1/0) shallow, about 0.069 eV from the conduction-band bottom by a hydrogen-like model.", "At a charge of +1, it has 4 Si at 1.91 Å, where C had 4 Si at 1.89 Å.", "At a charge of −1 the extra electrons spread widely from each of the search's usual starting structures that settled in PBEsol, whose conduction band lies too low. So four distorted starting structures were relaxed again at a k-point where that band lies 0.43 eV higher. The lowest structure that kept those electrons localised gave no such state back at the usual k-point, with its atoms held. A DX centre isn't ruled out.", "A shallow level's depth isn't the hybrid's own, since the model takes its mass and permittivity from the study in r²SCAN. HSE06 often makes so wide a gap too narrow, by a few tenths of an eV or, in the widest, by over 2 eV, so levels may lie further from one edge or both than is given, and one just inside the true gap may be missed."]}, "run_times": {"this_property": ["Our DFT code, r²SCAN single point (14 atoms, 64 k-points): 6 s on 4 vCPUs (AMD EPYC).", "Our DFT code, HSE06 single point with band energies (14 atoms, 64 k-points, bands at 1 k-point): 23 s on 16 vCPUs (AMD EPYC).", "Our DFT code, r²SCAN single point with band energies (14 atoms, 169 k-points, bands at 4 k-points): 10 s on 4 vCPUs (AMD EPYC).", "Our DFT code, r²SCAN DFPT Γ-point phonons, permittivity and Born charges with their ground state (14 atoms, 64 k-points, further k-points of its own for the field's response): 23 s on 16 vCPUs (AMD EPYC).", "pydefect, finite-size charge corrections, 15 runs: 2 to 4 s each on 4 vCPUs, summing to 42 s.", "Its runs, timed or not, include those on the perfect crystal, and the semilocal search for the defect's structures."]}}